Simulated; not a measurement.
{"formula": "Bi8S3", "space_group": "R-3m", "property": "Bader charges", "method": {"name": "r²SCAN+rVV10, with Bader's analysis of the density", "program": "our DFT code", "known_error": "In our tests on over 100 crystals, our DFT code's and VASP's mean charges of an element differed by 0.01 e in the median, and by about 0.3 e at most, in perchlorates, where our DFT code's match a calculation with all the electrons."}, "notes": ["Sites are numbered by element in the order of the structure's list, and are given only where an element's atoms differ by 0.05 e or more.", "A Bader charge is not an oxidation state: in a salt it's usually smaller, and in an alloy it also counts how the atoms share the space.", "Our own script averages the atoms' charges, and gives any maximum of the density on a bond between two like atoms of a non-metal or metalloid to those atoms.", "Electrons between the atoms, as in an electride, count as an atom's unless the density has a maximum there.", "The values leave out spin–orbit coupling."], "caution": "The crystal's structure or ground state is in some doubt; see the notes after the results.", "values": {"mean_charges_e": {"Bi": 0.35, "S": -0.93}, "charges_of_unlike_sites_e": {"Bi1": 0.22, "Bi2": 0.02, "Bi3": 1.23, "Bi4": -0.07, "S1": -1.0, "S2": -0.9}, "mean_basin_volumes_Å3": {"Bi": 32.0, "S": 27.5}}, "structure": {"cell": {"a": 4.306, "c": 63.286}, "sites": [["Bi", "6c", 0, 0, 0.084], ["Bi", "6c", 0, 0, 0.1801], ["Bi", "6c", 0, 0, 0.3596], ["Bi", "6c", 0, 0, 0.4443], ["S", "3a", 0, 0, 0], ["S", "6c", 0, 0, 0.2864]], "relaxed_in": "r²SCAN+rVV10", "starting_structure": "a calculated one, made by putting other elements into a structure from the Materials Project or the Crystallography Open Database and relaxing it with the learned potential PET-OMat"}, "ground_state": {"method": "r²SCAN+rVV10", "program": "our DFT code", "energy_above_hull_meV_per_atom": 37, "magnetic_order": "none"}, "notes_on_the_results": {"notes": ["The remaining notes are on the crystal's structure and ground state.", "The ground state's bands, in r²SCAN+rVV10, touch or overlap only slightly, and that functional can close a real gap.", "Spin–orbit coupling takes the ground state's density of states at the Fermi level from 0.06 to 0.26 per eV per atom."]}, "run_times": {"this_property": ["Our DFT code, r²SCAN+rVV10 single point with Bader charges (11 atoms, 169 k-points): 29 s on 4 vCPUs (AMD EPYC)."]}}